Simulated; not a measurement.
{"formula": "Ca(HSeO4)2·H2O", "space_group": "P2_1/c", "property": "Bader charges", "method": {"name": "r²SCAN+rVV10, with Bader's analysis of the density", "program": "our DFT code", "known_error": "In our tests on over 100 crystals, our DFT code's and VASP's mean charges of an element differed by 0.01 e in the median, and by about 0.3 e at most, in perchlorates, where our DFT code's match a calculation with all the electrons."}, "notes": ["Sites are numbered by element in the order of the structure's list, and are given only where an element's atoms differ by 0.05 e or more.", "A Bader charge is not an oxidation state: in a salt it's usually smaller, and in an alloy it also counts how the atoms share the space.", "Our own script averages the atoms' charges, and gives any maximum of the density on a bond between two like atoms of a non-metal or metalloid to those atoms.", "The remaining notes are on the crystal's structure and ground state.", "The gap in r²SCAN+rVV10 is typically 20 to 30% too narrow, by our tests."], "values": {"mean_charges_e": {"Ca": 1.68, "H": 0.65, "Se": 2.98, "O": -1.14}, "charges_of_unlike_sites_e": {"O1": -1.12, "O2": -1.13, "O3": -1.18, "O4": -1.11, "O5": -1.24, "O6": -1.14, "O7": -1.13, "O8": -1.08, "O9": -1.12}, "mean_basin_volumes_Å3": {"Ca": 11.6, "H": 1.6, "Se": 8.0, "O": 15.4}}, "structure": {"cell": {"a": 5.743, "b": 14.903, "c": 8.072, "beta": 92}, "sites": [["Ca", "4e", 0.2221, 0.1038, 0.0766], ["H", "4e", 0.1471, 0.2003, 0.5001], ["H", "4e", 0.1627, 0.205, 0.6919], ["H", "4e", 0.2586, 0.5086, 0.9639], ["H", "4e", 0.4861, 0.7043, 0.9083], ["Se", "4e", 0.239, 0.5765, 0.2193], ["Se", "4e", 0.2787, 0.6324, 0.7089], ["O", "4e", 0.0041, 0.6358, 0.1824], ["O", "4e", 0.0235, 0.665, 0.6385], ["O", "4e", 0.2041, 0.5259, 0.3972], ["O", "4e", 0.2462, 0.0119, 0.5818], ["O", "4e", 0.2348, 0.2281, 0.5925], ["O", "4e", 0.2743, 0.5258, 0.7596], ["O", "4e", 0.3146, 0.6887, 0.8929], ["O", "4e", 0.4783, 0.6338, 0.2164], ["O", "4e", 0.4962, 0.6589, 0.5971]], "relaxed_in": "r²SCAN+rVV10", "starting_structure": "a calculated one from the Materials Project"}, "ground_state": {"method": "r²SCAN+rVV10", "program": "our DFT code", "energy_above_hull_meV_per_atom": 1, "magnetic_order": "none"}, "run_times": {"this_property": ["Our DFT code, r²SCAN+rVV10 single point with Bader charges (64 atoms, 60 k-points): 45 s on 16 vCPUs (AMD EPYC)."]}}